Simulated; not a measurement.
{"formula": "Y6BiTe5", "space_group": "C2/m", "property": "orbital make-up of the electronic states", "method": {"name": "r²SCAN+rVV10, with Löwdin's projections of the states", "program": "our DFT code", "known_error": "In our tests on 61 crystals, our DFT code and VASP agreed within 0.05 eV on a centre and 1 point on a share nine times in ten, but another choice of orbitals often changes a share by 10 to 60% of itself, and typically moves a centre by 0.1 eV, or by 0.3 for an early metal's d and 0.7 for a metal's p."}, "notes": ["Our DFT code projects the states on free atoms' orbitals, made orthogonal by Löwdin's method, and our own script averages over energy, so counts and shares are approximate.", "A shell's centre is the mean energy of the middle 80% of its filled states, over all its element's atoms, and its marks are the means around their 10% and 90% points. Its count includes its share of the bonds, so a formally empty shell has one too.", "Energies are from the Fermi level, and states are counted down to −17 eV. A shell may have gaps between its marks, so its centre is a mean and needn't be a level. Weight in a distant band can pull a mark far out, and the centre too.", "Densities of states are of both spins, and are converged to about 5%, except beside narrow peaks and in dips. Those at the Fermi level are averaged over about 0.1 eV, so beside a steep edge they take in its tail.", "The rest of the states lies in shells that aren't named, such as most elements' outer s, or in no orbital, as between the atoms. Most metals' empty p shells aren't projected on, so their neighbours' counts and shares take in part of that weight.", "The d shell of Y is wide enough to take in part of the neighbours' states, so its weight in the filled states and at the Fermi level can be too high.", "These states are calculated without spin–orbit coupling, which would split Bi 6p and Te 5p."], "values": {"filled_shells": {"Y 4d": {"electrons_per_atom": 2.2, "centre_eV": null, "lower_mark_eV": null, "upper_mark_eV": -0.3}, "Bi 6s": {"electrons_per_atom": 1.6, "centre_eV": -11.7, "lower_mark_eV": -11.8, "upper_mark_eV": -11.4}, "Bi 6p": {"electrons_per_atom": 3.9, "centre_eV": -3.06, "lower_mark_eV": -4.9, "upper_mark_eV": -2.5}, "Te 5s": {"electrons_per_atom": 1.6, "centre_eV": -12.99, "lower_mark_eV": -13.3, "upper_mark_eV": -12.7}, "Te 5p": {"electrons_per_atom": 4.5, "centre_eV": -4.69, "lower_mark_eV": -5.8, "upper_mark_eV": -3.6}}, "states_at_the_fermi_level_per_eV_per_atom": 0.51, "mean_states_per_eV_per_atom_in_ranges_from_the_fermi_level": {"−1.5 to 0 eV": 0.27, "−0.3 to 0 eV": 0.45, "0 to 0.3 eV": 0.56, "0 to 1.5 eV": 0.9}, "shares_at_the_fermi_level_percent": {"Y 4d": 84, "Te 5p": 6, "Bi 6p": 2, "Te 5s": 1, "the rest": 8}, "states_at_the_fermi_level_per_eV_per_atom_of_its_element": {"Y 4d": 0.86, "Bi 6s": 0.007, "Bi 6p": 0.12, "Te 5s": 0.008, "Te 5p": 0.074}}, "structure": {"cell": {"a": 7.567, "b": 13.097, "c": 7.525, "beta": 109.57}, "sites": [["Y", "4i", 0.2501, 0, 0.7477], ["Y", "8j", 0.2498, 0.3336, 0.7485], ["Bi", "2a", 0, 0, 0], ["Te", "2d", 0, 0.5, 0.5], ["Te", "4g", 0, 0.3332, 0], ["Te", "4h", 0, 0.1667, 0.5]], "relaxed_in": "r²SCAN+rVV10", "starting_structure": "a calculated one from the Alexandria database"}, "ground_state": {"method": "r²SCAN+rVV10", "program": "our DFT code", "energy_above_hull_meV_per_atom": 25, "magnetic_order": "none"}, "notes_on_the_results": {"notes": ["Part of Y 4d lies far down, among the s bands, which pull its lower mark down to −9.2 eV, and can pull its centre too, which comes out at −3.34 eV, so neither is given as a value.", "Within 1.5 eV of the Fermi level the density of states, per eV and atom and averaged over about 0.1 eV, is highest (1.53) at the upper end of that range. Within 1.5 eV of the Fermi level it is lowest (0.076) at the lower end of that range."]}, "run_times": {"this_property": ["Our DFT code, r²SCAN+rVV10 single point with density of states (12 atoms, 180 k-points, 1,210-point k-mesh for the density of states): 71 s on 16 vCPUs (AMD EPYC)."]}}